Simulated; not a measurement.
{"title": "B₂H₆(g) → BH₃* + BH₃(g), at the two atoms of one dimer (bare Ge and bare Ge) on otherwise Cl-covered Ge(001)-2×1", "sort": "dissociative adsorption", "process": "epitaxy on Ge from the vapour, or its doping, pretreatment or contamination", "equation": "B₂H₆(g) → BH₃* + BH₃(g)", "surface": "Cl-covered Ge(001)-2×1: rows of dimers, eight to a cell. Each dangling bond bears Cl, except at the reacting site. The site is the two atoms of one dimer (Ge and Ge), which are bare. What it costs to uncover a site isn't counted. In the equation, * marks a group on the surface.", "molecules": ["diborane"], "series": [{"series": "dissociative adsorption, as the cover of the other sites changes (reaction: B₂H₆(g) → BH₃* + BH₃(g); crystal: Ge; face: (001)-2×1; at the two atoms of one dimer (bare Ge and bare Ge))", "what_changes": "the cover of the other sites", "here": "Cl"}, {"series": "dissociative adsorption, as the crystal changes (reaction: B₂H₆(g) → BH₃* + BH₃(g); face: (001)-2×1; cover of the other sites: Cl; site: the two atoms of one dimer)", "what_changes": "the crystal", "here": "Ge, at the two atoms of one dimer (bare Ge and bare Ge)"}, {"series": "dissociative adsorption, as the reaction changes (crystal: Ge; face: (001)-2×1; cover of the other sites: Cl; at the two atoms of one dimer (bare Ge and bare Ge))", "what_changes": "the reaction", "here": "B₂H₆(g) → BH₃* + BH₃(g)"}], "method": {"slab": "The slab has 7 atomic layers, and was built at the bulk's r²SCAN+rVV10 lattice constants. Its lowest two layers are held, as is the underside's ending of H. The top's reconstruction and cover were chosen, and weren't tested against others. For this record DFT relaxed all but the 64 held atoms of the slab's 158 (Ge₁₁₂H₃₂Cl₁₄), in a periodic cell of 16.00 by 16.00 Å at 90° (2.56 nm²) that is 27.5 Å high.", "dft": "Plane-wave PAW DFT in our DFT code, with a cutoff of 510 eV (around which the plane waves fade out), the single k-point (0.25, 0.25), Gaussian smearing of 0.02 eV and a dipole correction. Each gas is one molecule in a box, at the same cutoff. Structures were converged on r²SCAN+rVV10's own forces, to 0.03 eV/Å unless a doubt says otherwise, by our optimiser, in which a learned potential only chooses the next point. Each energy is then a single point with a search for lower electronic states, magnetic ones included. The values in HSE06-D3(BJ), rev-vdW-DF2 and RPBE are such single points on r²SCAN+rVV10's structures, and not those methods' own minima or saddles. RPBE has no dispersion term, so can put a state that dispersion binds, as it does a large adsorbed molecule, far too high.", "search": "Paths were searched with the potential PET-MAD (PET-MAD-S 1.6, learned from r²SCAN without spin), with D3(BJ) added. From 2 choices of reacting atoms it relaxed 112 poses with the bonds half made, tried to climb from 22 of them to saddles, and drove the bonds from 26 other starts, and found 7 paths, repeats included. 2 of the lowest paths were then tried in DFT. The record gives one that runs downhill from the gas if there is one, and otherwise the lowest, preferring those without side reactions. Each saddle has a negative curvature in DFT, and was followed down on both sides. A lower path, or another reaction altogether, may exist. Any barrier between the gas and the path's start wasn't searched for in DFT.", "clusters": "A value “on a cluster” is the slab's in HSE06-D3(BJ), plus the named method's less HSE06-D3(BJ)'s on H18B2Ge9, which is cut from each structure around the reacting atoms, with H on its 12 cut bonds. A gas is its own cluster. Those runs are our DFT code's, all-electron and scalar-relativistic, with the functionals in x2c-TZVPPall with added diffuse functions, and with no counterpoise correction. Whatever the cluster leaves out, such as most of a molecule's binding by dispersion, stays the hybrid's. As a test of the cut, the change from r²SCAN+rVV10 to HSE06-D3(BJ) in the reaction energy differs by 0.03 eV between cluster and slab, or 5% of that value.", "zero_point_terms": "They are harmonic, from the vibrations of 12 atoms at and around the reacting bonds, with all the others held. Each is for r²SCAN+rVV10's own states, and needn't suit a method whose value is between others.", "warnings": "The optimiser's points go through the program's interface for dynamics, which can warn of a trajectory's energy whenever the search jumps to an unrelated structure. A real change of electronic state at a given structure shows against its single point, and is then listed as a doubt."}, "known_errors": ["This sort of step missed our check against measurements. Against 3 measured activation energies of hydrides' and HCl's sticking on Si(001) and Ge(001), with zero-point terms added and the lowest of our mechanisms for each, r²SCAN+rVV10 was off by 0.33 eV on average (98% of their mean size), and too low in each. On the same structures the error was 0.26 eV (77%) in HSE06-D3(BJ), 0.21 eV (62%) in rev-vdW-DF2, 0.19 eV (57%) in RPBE. An apparent activation energy of sticking is only a rough measure of the saddle's energy from the gas.", "In 94 random steps of this kind, a second search with two to four times the tries found a path more than 0.1 eV lower, or one with no barrier, in 6, where barriers averaged 1.0 eV. Six slower ones hadn't ended, and neither search can find a mechanism that wasn't among its routes.", "On our structures, mostly of non-metals, VASP's single points repeated 133 of r²SCAN+rVV10's barriers to 0.008 eV on average (1% of their mean size), and 159 reaction energies to 0.012 eV (1%). A finer k-mesh moved such values by under 0.01 eV on average (under 1%), and by 0.17 eV at most.", "Energies are electronic ones, extrapolated to no smearing, with no zero-point, thermal or entropy terms and no spin–orbit coupling. They hold for this slab and coverage, and the slab's size wasn't varied for this case."], "reacting_bonds": {"site_and_mechanism": "one BH₃ stays on a surface Ge atom", "bonds_to_form": ["B159–Ge12"], "bonds_to_break": ["B159–B160", "B159–H161", "B160–H162"], "bonds_free_to_break_or_stay": ["B159–H163"]}, "outcome": "One saddle was found on the path. After that the atoms had to be dragged into the product's bonding, and fell out of it when they were let go, so the path's end is no minimum. The path's end lies 0.34 eV above the saddle, so the whole step needs more than its barrier. The path's largest rise is from the path's start to the products apart.", "values": [{"quantity": "barrier, for a part of the step", "definition": "The energy of the saddle less that of the path's start.", "eV": {"r²SCAN+rVV10": 0.78, "HSE06-D3(BJ)": 0.85, "rev-vdW-DF2": 0.95, "RPBE": 0.95, "ωB97M-V on a cluster": 1.01}, "agreement": "The slab's 3 methods with dispersion span 0.17 eV, or 22% of r²SCAN+rVV10's value.", "zero_point_term_to_add_eV": {"r²SCAN+rVV10": -0.09}}, {"quantity": "saddle's energy from the gas, for a part of the step", "definition": "The energy of the saddle less that of the reactants apart. It's negative where the saddle lies below the gas's level.", "eV": {"r²SCAN+rVV10": 0.23, "HSE06-D3(BJ)": 0.26, "rev-vdW-DF2": 0.45, "RPBE": 0.94, "ωB97M-V on a cluster": 0.44}, "agreement": "The slab's 3 methods with dispersion agree on the sign, and span 0.22 eV, or 96% of r²SCAN+rVV10's value. RPBE, without dispersion, has the same sign as r²SCAN+rVV10.", "zero_point_term_to_add_eV": {"r²SCAN+rVV10": -0.07}}, {"quantity": "largest rise", "definition": "Each method's own largest rise from one state to a later one, between the reactants and the products, among the states that it calculated. In r²SCAN+rVV10 it's from the path's start to the products apart.", "eV": {"r²SCAN+rVV10": 1.21, "HSE06-D3(BJ)": 1.31, "rev-vdW-DF2": 1.41, "RPBE": 1.16, "ωB97M-V on a cluster": 1.2}, "agreement": "The slab's 3 methods with dispersion span 0.20 eV, or 17% of r²SCAN+rVV10's value.", "zero_point_term_to_add_eV": {"r²SCAN+rVV10": -0.22}}, {"quantity": "adsorption energy", "definition": "The energy of the path's start less that of the reactants apart. It's negative where the gas binds, before it reacts. Only places near the reacting sites were searched.", "eV": {"r²SCAN+rVV10": -0.55, "HSE06-D3(BJ)": -0.59, "rev-vdW-DF2": -0.5, "RPBE": -0.01, "ωB97M-V on a cluster": -0.57}, "agreement": "The slab's 3 methods with dispersion agree on the sign, and span 0.09 eV, or 16% of r²SCAN+rVV10's value.", "zero_point_term_to_add_eV": {"r²SCAN+rVV10": 0.02}}, {"quantity": "reaction energy", "definition": "The energy of the products apart less that of the reactants apart. It's negative where the step releases energy. The surface after was relaxed from this path's end, and may not be in its lowest form.", "eV": {"r²SCAN+rVV10": 0.66, "HSE06-D3(BJ)": 0.72, "rev-vdW-DF2": 0.91, "RPBE": 1.15, "ωB97M-V on a cluster": 0.63}, "agreement": "The slab's 3 methods with dispersion agree on the sign, and span 0.25 eV, or 38% of r²SCAN+rVV10's value. RPBE, without dispersion, has the same sign as r²SCAN+rVV10.", "zero_point_term_to_add_eV": {"r²SCAN+rVV10": -0.2}}], "notes": ["Where two minima follow each other on the path, the saddle between them wasn't located. They can differ in conformation or in bonding.", "A separate search over sites and conformers found no product of this equation alone that lies more than 0.05 eV below this path's.", "No rate is given, since the barrier or the vibrations that were calculated don't support one.", "HSE06-D3(BJ)'s values, and those on a cluster that build on them, are less sure, since the program warned of the path's start (dispersion reference change)."], "states": {"about": "All of these are r²SCAN+rVV10's, unless a key names another method. An atom's number is its place in the cell, and a bonded neighbour is any atom within about 1.3 times the sum of the covalent radii, which at a saddle can be a mere contact. Energies count from the surface before the step, with any arriving gas far away. An imaginary wavenumber is from DFT's curvature along a direction that the optimiser's model gave, so its size is a lower limit. Stiff vibrations are the harmonic ones above 1300 cm⁻¹, of the atoms around the reacting bonds alone. Bader's charges are left out where their basins were doubtful, and on a slab with covalent bonds between like atoms, where their signs can mislead. Löwdin's are on another scale, and are too positive by the electrons that their orbitals miss, as their mean shows. A slab's gap and edges are those of the whole thin slab at its k-points, surface states and underside included, so they aren't the material's own. Those points omit Γ, so they can overstate even the slab's gap, and serve only to compare states. Where a molecule has no bound empty level, its LUMO is a state of its box. The dipole is the whole cell's, and is positive where its positive end is on top.", "in_order": [{"state": "the surface before the step", "is": "a minimum", "bonded_neighbours_Å": {"Ge12": "Ge11 2.53, Ge28 2.53, Ge24 2.53"}, "loewdin_charges_e": {"Ge12": 0.01, "mean of all atoms": 0.03}, "gap_eV": {"r²SCAN+rVV10": 1.1, "HSE06-D3(BJ)": 1.51}, "band_edges_from_the_vacuum_eV": {"r²SCAN+rVV10": {"highest_filled": -6.46, "lowest_empty": -5.36}, "HSE06-D3(BJ)": {"highest_filled": -6.7, "lowest_empty": -5.19}}, "dipole_e_Å": -1.9}, {"state": "the arriving gas", "is": "a molecule of B₂H₆", "lengths_Å": {"B159–B160": 1.75, "B159–H161": 1.31, "B160–H162": 1.31, "B159–H163": 1.19}, "stiff_vibrations_per_cm": [1711, 1884, 2027, 2189, 2600, 2614, 2691, 2706], "bonded_neighbours_Å": {"B159": "H163 1.19, H164 1.19, H162 1.31, H161 1.31, B160 1.75", "B160": "H166 1.19, H165 1.19, H161 1.31, H162 1.31, B159 1.75", "H161": "B160 1.31, B159 1.31", "H162": "B159 1.31, B160 1.31"}, "loewdin_charges_e": {"B159": -0.15, "B160": -0.15, "H161": 0.21, "H162": 0.21, "mean of all atoms": 0.05}, "homo_lumo_gap_eV": {"r²SCAN+rVV10": 6.54, "HSE06-D3(BJ)": 7.48}}, {"state": "the path's start", "is": "a minimum", "energy_eV": -0.55, "lengths_Å": {"B159–Ge12": 3.81, "B159–B160": 1.73, "B159–H161": 1.29, "B160–H162": 1.34, "B159–H163": 1.24}, "stiff_vibrations_per_cm": [1642, 1794, 2098, 2163, 2217, 2630, 2706, 2742], "bonded_neighbours_Å": {"Ge12": "Ge24 2.53, Ge28 2.54, Ge11 2.57", "B159": "H164 1.18, H163 1.24, H162 1.29, H161 1.29, B160 1.73", "B160": "H165 1.18, H166 1.19, H162 1.34, H161 1.34, B159 1.73", "H161": "B159 1.29, B160 1.34", "H162": "B159 1.29, B160 1.34"}, "loewdin_charges_e": {"Ge12": -0.01, "B159": -0.13, "B160": -0.11, "H161": 0.24, "H162": 0.23, "mean of all atoms": 0.03}, "gap_eV": {"r²SCAN+rVV10": 1.63, "HSE06-D3(BJ)": 2.04}, "dipole_e_Å": -1.58, "other_bonds_since_the_reactants": "Ge11–H163 formed"}, {"state": "the saddle", "is": "a saddle", "energy_eV": 0.23, "lengths_Å": {"B159–Ge12": 2.32, "B159–B160": 1.94, "B159–H161": 1.97, "B160–H162": 1.36, "B159–H163": 1.33}, "angles_deg": {"B160–B159–Ge12": 132, "H161–B159–Ge12": 168, "H163–B159–Ge12": 109}, "imaginary_wavenumber_per_cm": 261, "stiff_vibrations_per_cm": [1449, 1679, 1722, 2071, 2447, 2569, 2640, 2671], "bonded_neighbours_Å": {"Ge12": "B159 2.32, Ge28 2.47, Ge24 2.48, Ge11 2.51", "B159": "H164 1.19, H162 1.27, H163 1.33, B160 1.94, Ge12 2.32, Ge11 2.39", "B160": "H166 1.20, H165 1.20, H161 1.21, H162 1.36, B159 1.94", "H161": "B160 1.21", "H162": "B159 1.27, B160 1.36"}, "loewdin_charges_e": {"Ge12": 0.07, "B159": -0.2, "B160": -0.36, "H161": 0.11, "H162": 0.21, "mean of all atoms": 0.03}, "gap_eV": {"r²SCAN+rVV10": 1.74, "HSE06-D3(BJ)": 2.14}, "dipole_e_Å": -2.11, "other_bonds_since_the_reactants": "Ge11–B159 and Ge11–H163 formed"}, {"state": "intermediate 1", "is": "a minimum", "energy_eV": 0.2, "lengths_Å": {"B159–Ge12": 2.16, "B159–B160": 2.07, "B159–H161": 2.33, "B160–H162": 1.39, "B159–H163": 1.38}, "other_bonds_since_the_reactants": "Ge11–B159 and Ge11–H163 formed"}, {"state": "the path's end", "is": "no minimum, but the point to which the atoms were dragged", "energy_eV": 0.57, "lengths_Å": {"B159–Ge12": 2.14, "B159–B160": 3.61, "B159–H161": 3.62, "B160–H162": 2.89, "B159–H163": 1.39}, "other_bonds_since_the_reactants": "Ge11–B159 and Ge11–H163 formed"}, {"state": "the surface after the step", "is": "a minimum", "lengths_Å": {"B159–Ge12": 2.13, "B159–H163": 1.4}, "stiff_vibrations_per_cm": [1352, 1587, 2552, 2671], "bonded_neighbours_Å": {"Ge12": "B159 2.13, Ge28 2.45, Ge24 2.45, Ge11 2.52", "B159": "H162 1.19, H164 1.19, H163 1.40, Ge12 2.13, Ge11 2.33", "H162": "B159 1.19"}, "loewdin_charges_e": {"Ge12": 0.15, "B159": -0.4, "H162": 0.1, "mean of all atoms": 0.03}, "gap_eV": {"r²SCAN+rVV10": 1.75, "HSE06-D3(BJ)": 2.15}, "band_edges_from_the_vacuum_eV": {"r²SCAN+rVV10": {"highest_filled": -6.51, "lowest_empty": -4.76}, "HSE06-D3(BJ)": {"highest_filled": -6.76, "lowest_empty": -4.61}}, "dipole_e_Å": -1.92, "other_bonds_since_the_reactants": "Ge11–B159 and Ge11–H163 formed"}, {"state": "the leaving gas", "is": "a molecule of BH₃", "stiff_vibrations_per_cm": [2567, 2692, 2693], "bonded_neighbours_Å": {"B160": "H161 1.19, H165 1.19, H166 1.19", "H161": "B160 1.19"}, "loewdin_charges_e": {"B160": 0.02, "H161": 0.06, "mean of all atoms": 0.05}, "homo_lumo_gap_eV": {"r²SCAN+rVV10": 6.27, "HSE06-D3(BJ)": 7.17}}]}, "structures": {"about": "Positions in Å of the reacting groups and the atoms that hold them, with the vacuum along +z. The slab is periodic in its plane, so two bonded atoms may be printed a cell apart. The minima and saddles are r²SCAN+rVV10's.", "the path's start": "Ge11 9.04 8.00 15.12; Ge12 11.51 7.99 15.85; Ge24 11.89 6.17 14.14; Ge28 11.89 9.83 14.14; B159 8.29 8.23 17.87; B160 7.36 7.39 19.07; H161 7.18 8.57 18.45; H162 8.52 7.10 18.45; H163 7.95 7.96 16.71; H164 9.15 9.02 18.07; H165 6.53 6.62 18.72; H166 7.61 7.62 20.21", "the saddle": "Ge11 9.00 8.00 15.06; Ge12 11.46 8.01 15.58; Ge24 11.88 6.06 14.10; Ge28 11.89 9.94 14.10; B159 9.89 8.27 17.26; B160 9.68 7.40 18.99; H161 8.72 8.14 18.84; H162 10.34 7.22 17.82; H163 8.68 8.04 16.77; H164 10.07 9.42 17.44; H165 9.37 6.25 19.05; H166 10.54 7.83 19.69", "the surface after the step": "Ge11 8.95 8.00 15.09; Ge12 11.44 8.00 15.51; Ge24 11.88 6.05 14.10; Ge28 11.88 9.95 14.10; B159 10.06 8.02 17.14; H162 10.10 6.97 17.71; H163 8.71 8.00 16.76; H164 10.09 9.08 17.68"}, "run_times": ["relaxations with the learned potential PET-MAD and D3(BJ) (158 atoms): 47 s on 8 vCPUs (AMD EPYC).", "r²SCAN+rVV10 relaxation in our DFT code, with the learned potential PET-MAD choosing the steps, 12 runs (158 to 166 atoms): 113 to 636 s each on 16 vCPUs (AMD EPYC).", "r²SCAN+rVV10 single point in our DFT code, with a search for lower electronic states, 16 runs (158 to 166 atoms): 208 to 817 s each on 16 vCPUs (AMD EPYC, Intel Xeon).", "search for the step's paths with the learned potential PET-MAD and D3(BJ) (166 atoms): 7,258 s on 16 vCPUs (Intel Xeon).", "r²SCAN+rVV10 relaxation of a molecule in our DFT code, with the learned potential PET-MAD choosing the steps, 2 runs (4 to 8 atoms): 18 to 20 s each on 8 vCPUs (AMD EPYC).", "r²SCAN+rVV10 single point of a molecule in our DFT code, with a search for lower electronic states, 2 runs (4 to 8 atoms): 19 to 33 s each on 8 vCPUs (AMD EPYC, Intel Xeon).", "r²SCAN+rVV10 search for saddles and their ends in our DFT code, with the learned potential PET-MAD choosing the steps (166 atoms): 6,233 s on 16 vCPUs (AMD EPYC).", "search for the lowest product with the learned potential PET-MAD and D3(BJ) (166 atoms): 257 s on 16 vCPUs (AMD EPYC).", "rev-vdW-DF2 single point of a molecule in our DFT code, with a search for lower electronic states, 2 runs (4 to 8 atoms): 9 to 13 s each on 8 vCPUs (AMD EPYC).", "RPBE single point of a molecule in our DFT code, with a search for lower electronic states, 2 runs (4 to 8 atoms): 6 to 10 s each on 8 vCPUs (AMD EPYC).", "HSE06-D3(BJ) single point of a molecule in our DFT code, with a search for lower electronic states, 2 runs (4 to 8 atoms): 13 to 16 s each on 8 vCPUs (AMD EPYC).", "rev-vdW-DF2 single point in our DFT code, with a search for lower electronic states (158 atoms): 143 s on 16 vCPUs (AMD EPYC).", "RPBE single point in our DFT code, with a search for lower electronic states (158 atoms): 155 s on 16 vCPUs (AMD EPYC).", "HSE06-D3(BJ) single point in our DFT code, with a search for lower electronic states (158 atoms): 40 s on one H200.", "rev-vdW-DF2 single points on 3 structures in our DFT code, with a search for lower electronic states (166 atoms): 1,136 s on 16 vCPUs (Intel Xeon).", "RPBE single points on 3 structures in our DFT code, with a search for lower electronic states (166 atoms): 649 s on 16 vCPUs (AMD EPYC).", "HSE06-D3(BJ) single points on 3 structures in our DFT code, with a search for lower electronic states (166 atoms): 126 s on one H200.", "r²SCAN+rVV10 force constants by finite differences in our DFT code, 4 runs (158 to 166 atoms): 675 to 4,894 s each on 16 vCPUs (AMD EPYC).", "r²SCAN+rVV10 force constants by finite differences in our DFT code, 2 runs (4 to 8 atoms): 51 to 83 s each on 8 vCPUs (AMD EPYC).", "single points of a molecule or a capped cluster in HSE06-D3(BJ), ωB97M-V, r²SCAN+rVV10, in a triple-zeta basis, in our DFT code, 3 runs (4 to 21 atoms): 3 to 35 s each on 8 vCPUs (AMD EPYC).", "single points of a molecule or a capped cluster in HSE06-D3(BJ), ωB97M-V, r²SCAN+rVV10, in a triple-zeta basis, in our DFT code, 3 runs (25 to 29 atoms): 46 to 71 s each on 16 vCPUs (AMD EPYC, Intel Xeon)."]}